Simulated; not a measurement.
{"formula": "CoNiRh2", "space_group": "P4/mmm", "property": "magnetocrystalline anisotropy and orbital moments", "method": {"name": "r²SCAN with spin–orbit coupling, in the projected form, by second variation, summed by tetrahedra, without the spins' canting", "program": "dft", "known_error": "On 20 ferromagnetic metals in our tests, given their measured structures and orders, it had the measured easy direction for 16 and the anisotropy constant within a factor of two for 10, but another order can reverse its sign. r²SCAN has no unique form for spins that can tilt. On 60 random magnets with small cells, in the DFT code but with smearing, older PAW data and coarser k-meshes, the spin–orbit part in its multicollinear form, which we trust less, differed from the projected form's by a median of 21%, and had the other sign for 6."}, "notes": ["The anisotropy field is 2K/M, the magnetic hardness is √(K/μ₀M²), and the bound on the energy product is for a coercivity as large as that field.", "The anisotropy is for 0 K, and includes the dipolar energy. We haven't tested the orbital moments against measurements.", "The remaining notes are on the crystal's structure and ground state.", "r²SCAN puts the magnetic metals Cr, Fe and Co too low in energy beside many of their compounds, so one that has been made can seem unstable, most of all where that element is among its competing phases.", "r²SCAN can give a metal moments that are too large, or that the real one lacks, and can choose the wrong order."], "caution": "The crystal's structure or ground state is in some doubt; see the notes after the results.", "structure": {"cell": {"a": 3.79, "c": 3.507}, "sites": [["Co", "1a", 0, 0, 0], ["Ni", "1c", 0.5, 0.5, 0], ["Rh", "2e", 0, 0.5, 0.5]], "relaxed_in": "r²SCAN", "starting_structure": "a calculated one from the Alexandria database"}, "values": {"anisotropy_constant_MJ_per_m3": 1.86, "anisotropy_energy_meV_per_magnetic_atom": 0.29, "easy_axis": "c", "direction_is_clear_of_the_k_point_error": true, "anisotropy_field_T": 4.2, "magnetic_hardness_parameter": 1.37, "bound_on_the_energy_product_kJ_per_m3": 249, "spin_magnetisation_T": 1.12, "orbital_moments_μB": {"spins along c": {"Co": 0.077, "Ni": 0.052, "Rh": 0.061}, "spins along a": {"Co": 0.081, "Ni": 0.054, "Rh": 0.072}}}, "ground_state": {"method": "r²SCAN", "program": "dft", "energy_above_hull_meV_per_atom": 16, "magnetic_order": "ferromagnetic"}, "notes_on_the_results": {"notes": ["Spin–orbit coupling is added to the collinear state by second variation. In r²SCAN the spin moments within atomic spheres are Co 2.26, Ni 0.93, Rh 0.94 μB. The magnetic atoms are taken to be those of Co and Ni.", "The easy axis is c. Spins at right angles to it, along a, cost 0.292 meV per magnetic atom more, so K = 1.86 MJ/m³, to within about 0.05 from the k-points and how they are summed.", "In meV per magnetic atom, the energy along a less that along c is made of +0.293 from spin–orbit coupling in second variation with smearing, −0.002 from removing the smearing and +0.001 from the dipolar fields between the atoms (without a sample's shape). Half the change in each element's spin–orbit energy is Co −0.096, Ni −0.133, Rh +0.515. That splits what two elements cause together equally between them, and would add up to the first part if second order were exact.", "Orbital moments are means over a site's atoms, projected on orthogonalised (Löwdin) atomic orbitals, in second variation, and positive where parallel to the atom's spin.", "The dipolar part is summed over the spin density of the run without spin–orbit coupling. It leaves out each atom's field on itself, taking an atom to be all the points that lie nearest to it.", "In its projected form, r²SCAN sees the spin density only along the direction that is being tested, so a tilt of the spins away from that direction has no exchange field. Symmetry lets the spins cant when they lie along some of these directions. The projected form leaves out the energy of that canting, which can exceed the whole anisotropy, and reverse its sign.", "The finest k-mesh has 18,522 points. The directions' energies are summed on it by tetrahedra, which have no smearing but converge more slowly with the k-mesh. The density, the spin and orbital moments and the elements' shares have a Gaussian smearing of 0.1 eV. The PAW data and the cutoff, of 561 eV, are the defaults of the DFT code.", "The remaining notes are on the crystal's structure and ground state.", "The ground state leaves out spin–orbit coupling, which is strong on Rh, and can change or remove the moments, and with them the order and any gap."]}, "run_times": {"this_property": ["r²SCAN single point (4 atoms, 686 k-points, spin-polarised): 19 s on 4 vCPUs (Intel Xeon).", "NumPy and SciPy, dipolar sum over the spin density: 2 s on 4 vCPUs (Intel Xeon).", "r²SCAN single point with force-theorem magnetic anisotropy, continued from the converged state, 2 runs (4 atoms, 686 k-points, spin-polarised): 84 s (5,488-point k-mesh for the non-self-consistent bands) and 2.7 min (18,522-point k-mesh for the non-self-consistent bands) on 4 vCPUs (Intel Xeon).", "Together these used 18 vCPU-minutes."]}}